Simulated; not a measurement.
{"formula": "Ag2Cr2TiS6", "space_group": "P-31m", "property": "effective masses", "method": {"name": "r²SCAN without spin–orbit coupling or phonons, as the bare bands' conductivity masses, averaged over each edge's carriers at 300 K", "program": "The DFT code and BoltzTraP2 26.3.1", "known_error": "We have no test on magnets, whose masses depend strongly on the functional."}, "notes": ["A carrier's mass is the harmonic mean over directions.", "The distance to the next band is the least at one k-point, among the states within 0.1 eV of the edge.", "The moments are held in their order, which a real crystal may have lost at 300 K. Another order, even of nearly the same energy, can halve or double a heavy mass.", "The remaining notes are on the crystal's structure and ground state.", "r²SCAN can choose the wrong magnetic order, or give one to a crystal that really has none."], "caution": "Some of these results are doubtful; see the notes after them.", "structure": {"cell": {"a": 6.037, "c": 6.423}, "sites": [["Ag", "2c", "1/3", "2/3", 0], ["Cr", "2d", "1/3", "2/3", 0.5], ["Ti", "1b", 0, 0, 0.5], ["S", "6k", 0.3338, 0, 0.2886]], "relaxed_in": "r²SCAN", "starting_structure": "a calculated one from the Alexandria database"}, "values": {"electron_mass_mₑ": 1.5, "electron_masses_by_direction_mₑ": {"in the ab plane": 1.1, "along c": 6.2}, "electron_density_of_states_mass_mₑ": 4.5, "effective_density_of_conduction_states_at_300_K_per_cm3": 2.4e+20, "distance_to_the_next_conduction_band_of_its_spin_eV": 0.0, "hole_mass_mₑ": 0.46, "hole_masses_by_direction_mₑ": {"in the ab plane": 0.56, "along c": 0.34}, "hole_density_of_states_mass_mₑ": 1.2, "effective_density_of_valence_states_at_300_K_per_cm3": 3.3e+19, "distance_to_the_next_valence_band_of_its_spin_eV": 0.0}, "ground_state": {"method": "r²SCAN", "program": "dft", "energy_above_hull_meV_per_atom": 24, "magnetic_order": "antiferromagnetic"}, "notes_on_the_results": {"notes": ["HSE06 puts a band edge in another valley, so the masses may differ from these.", "The gap of these bands, 0.76 eV, is well under HSE06's, 1.41, but HSE06 can overstate the gaps of such compounds, so either may be the nearer.", "The magnetic cell is twice as large as the crystal's primitive cell. That folds the bands, so the next band can be the same one, brought from another wavevector.", "The remaining notes are on the crystal's structure and ground state.", "The crystal's relaxation began in space group C2/m with 11 atoms in the primitive cell, and ended within 0.03 Å of the higher symmetry of space group P-31m.", "Without a U, the gap in r²SCAN of a compound with moments on an open d shell can be several times too narrow."]}, "run_times": {"this_property": ["r²SCAN single point with band energies, 6 runs (22 atoms, 96 k-points, spin-polarised): from 35 s (bands at 44 k-points) to 2.4 min (bands at 320 k-points) on 16 vCPUs (AMD EPYC), summing to 9.8 min.", "BoltzTraP2, band interpolation and Boltzmann transport (22 atoms, 20 bands, 795 irreducible k-points): 39 s on 4 vCPUs (AMD EPYC).", "Together these used 2.7 vCPU-hours."]}}